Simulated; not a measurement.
{"formula": "Tl2Pt(CN)4", "space_group": "P2_1/c", "property": "relaxed structure and formation energy", "method": {"name": "r²SCAN", "program": "our DFT code", "known_error": "On compounds other than oxides and halides in our tests, it missed measured formation enthalpies by 0.06 eV per atom and volumes by 1.6% on average. Its competing phases and elements may have used one too. Put on one zero, their energies agreed within 0.13 meV per atom in nine of ten, but about one magnetic run in fifty ended in another state."}, "notes": ["A learned potential took the relaxation's first steps, and DFT finished it. No distortion of lower symmetry was looked for, except any that an order of spins or orbitals brings, so the crystal may be unstable against one.", "The values with spin–orbit coupling rest on a further run, with no atom moved. All the others leave it out. In our tests on six compounds, our DFT code and VASP differed by 0.01 eV per atom on average in the coupling's effect on the formation energy.", "The hull is built from a list of measured and predicted phases of these elements, in the same method. Most of those were relaxed by a learned potential and then loosely by DFT, which in a few left the potential's cell as it was.", "In our tests the cohesive energies of 22 transition metals missed by 0.4 eV per atom on average, and a compound carries its elements' errors in proportion.", "Without spin–orbit coupling, which lowers free atoms of Tl, Pb, Bi and Po, the cohesive energy is too high.", "A label such as C1 counts that element's sites, in the structure's order.", "Our list of phases has no other structure of this formula, so none was compared.", "The gap in r²SCAN is typically 20 to 30% too narrow, by our tests.", "With spin–orbit coupling a gap in r²SCAN is usually too narrow, so it needn't be nearer the real one than the gap without."], "values": {"formation_energy_eV_per_atom": 0.134, "energy_above_hull_meV_per_atom": 175, "cohesive_energy_eV_per_atom": 5.27, "band_gap_eV": 2.79, "gap_is_direct": false, "least_direct_gap_eV": 2.92, "density_g_per_cm3": 5.45, "volume_Å3_per_atom": 19.59, "magnetic_order": "none", "formation_energy_with_spin_orbit_eV_per_atom": 0.17, "band_gap_with_spin_orbit_eV": 2.57, "least_direct_gap_with_spin_orbit_eV": 2.66, "dimensions_of_bonding": 3, "is_polar": false, "nearest_neighbours_Å": {"C–N": 1.16, "Pt–C": 1.98, "Tl–N": 2.8}, "neighbours": {"Tl": "5 N at 2.80 to 3.07 Å and 1 Pt at 3.16 Å", "Pt": "4 C at 1.98 Å and 2 Tl at 3.16 Å [PtC₄ square]", "C1": "1 N at 1.16 Å and 1 Pt at 1.98 Å (N–C–Pt 180°)", "C2": "1 N at 1.16 Å and 1 Pt at 1.98 Å (N–C–Pt 179°)", "N1": "1 C at 1.16 Å and 2 Tl at 2.80 Å", "N2": "1 C at 1.16 Å and 3 Tl (1 at 2.93, 1 at 3.01 and 1 at 3.07 Å)"}, "lowest_mixture_of_other_formulas": [{"formula": "N2", "space_group": "Pa-3", "share_of_atoms": 0.364, "formation_energy_eV_per_atom": -0.016, "structure_is_from": "the Materials Project"}, {"formula": "C", "share_of_atoms": 0.364}, {"formula": "Pt3Tl7", "space_group": "Im-3m", "share_of_atoms": 0.227, "formation_energy_eV_per_atom": -0.118, "structure_is_by_analogy": true}, {"formula": "PtTl", "space_group": "P6_3/mmc", "share_of_atoms": 0.045, "formation_energy_eV_per_atom": -0.188, "structure_is_from": "OQMD"}], "energy_above_that_mixture_meV_per_atom": 175}, "measured": ["Measured at an unlisted temperature: a = 6.325 Å, b = 7.386 Å, c = 10.030 Å and β = 112.62° (Nagle et al., Journal of the American Chemical Society 110, 319, 1988; COD 4124453). The relaxed volume is 0.3% smaller. In the measured cell, the relaxed fractional coordinates put every atom within 0.08 Å of its measured place.", "Measured on Tl2Pt(CN)4 (phase not stated): density 5.44 g/cm³ (single crystal, X-ray density from cell volume, orthorhombic, X-ray diffraction).", "Measured: volume 19.66 Å³/atom (diffraction)."], "structure": {"cell": {"a": 6.394, "b": 7.329, "c": 9.937, "beta": 112.23}, "sites": [["Tl", "4e", 0.3088, 0.1482, 0.5801], ["Pt", "2a", 0, 0, 0], ["C", "4e", 0.005, 0.4997, 0.7009], ["C", "4e", 0.2674, 0.663, 0.5636], ["N", "4e", 0.0084, 0.0005, 0.3187], ["N", "4e", 0.4238, 0.7405, 0.1029]], "relaxed_in": "r²SCAN", "before_relaxation": {"source": "a measured one from the Crystallography Open Database", "space_group": "P2_1/c", "cell": {"a": 6.325, "b": 7.386, "c": 10.03, "beta": 112.62}, "sites": [["Tl", "4e", 0.3113, 0.1535, 0.5815], ["Pt", "2a", 0, 0, 0], ["C", "4e", 0.0072, 0.5021, 0.7011], ["C", "4e", 0.2793, 0.659, 0.5661], ["N", "4e", 0.0155, 0.0066, 0.318], ["N", "4e", 0.4304, 0.7387, 0.1063]]}}, "notes_on_the_results": {"notes": ["Through its 5 N, Tl shares edges with 2 Tl, and corners with 4 Tl (Tl–N–Tl 111 to 117°). That count leaves out Pt and C.", "The formation energy is relative to hcp Tl, fcc Pt, graphite and N₂ molecules.", "The relaxed crystal is itself among the listed phases, one from the Materials Project, and the Materials Project or the COD lists a sample in its space group.", "No moments survive from a start with parallel spins.", "The band gap is indirect, from a point near k = (0.17, 0, 0.39) to the zone-boundary point k = (0, 0.5, 0.5). The least direct gap lies at the zone-boundary point k = (0, 0.5, 0.5). Here k is in the reciprocal axes of the conventional cell."]}, "run_times": {"relaxation_and_ground_state": ["The learned potential PET-MAD, first guess at the structure, which DFT may not use (22 atoms): 14 s on 4 vCPUs (AMD EPYC).", "Our DFT code, r²SCAN single point, 2 runs (22 atoms): 10 s (18 k-points) and 22 s (24 k-points, spin-polarised) on 4 vCPUs (AMD EPYC).", "Our DFT code, r²SCAN relaxation, 2 runs (22 atoms): 9 s (90 k-points, 2 steps) and 17 s (24 k-points, 8 steps) on 16 vCPUs (AMD EPYC).", "Our DFT code, r²SCAN single point with band energies, 2 runs (22 atoms, 24 k-points): 6 s (bands at 32 k-points) and 8 s (bands at 72 k-points) on 16 vCPUs (AMD EPYC).", "Our DFT code, r²SCAN single point with band energies (22 atoms, 24 k-points, bands at 10 k-points): 15 s on 4 vCPUs (AMD EPYC).", "Our DFT code, r²SCAN+SOC single point with band energies, 2 runs (22 atoms, 18 k-points): 15 s (bands at 14 k-points) and 28 s (with a search for the band edges over many further k-points) on 16 vCPUs (AMD EPYC).", "Together these used 26 vCPU-minutes."]}}